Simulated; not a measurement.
{"material": "amorphous SiO₂/largely crystalline HfO₂ with an oxide layer of Pr", "family": "dipole layers between amorphous silica and largely crystalline hafnia", "design": {"dopant": "Pr", "codopant": null, "share": 50}, "added_cations_1e14_per_cm2": {"Pr": 7.26}, "method": "Learned potentials made this structure. NEP89 quenched the two films, and PET-MAD relaxed them, and then, with every mass set to 25 u, melted the middle of the stack at 5000 K, held it at 3200 K for 4.5 ps, cooled it to 1400 K in 9 ps and then to 100 K, and relaxed it. r²SCAN in our DFT code at 500 eV (PAW, Γ point, dipole correction) then relaxed it for up to 12 steps, towards 0.12 eV/Å. Atoms tagged 0 stayed where the potentials put them, and those tagged 2 moved as one body. The undoped stacks' and crystalline oxides' values were calculated beforehand in our DFT code, with the same PAW files. A threshold shift is the vacuum step of a blank, which is the same stack with a layer of HfO₂, less this stack's. The learned potential is poor for open 4f shells, so it melted La in place of Pr, and only the DFT relaxation tells the two apart. There Pr is trivalent, with its 4f electrons held in the core, so their levels are left out of the gap.", "check_against_measurements": "This method missed its check: for six elements, differences between mean shifts were 0.32 V off, where 0.25 was allowed and predicting no change gives 0.44. That supports a large change's direction, and not its size. The other quantities are unchecked. No measured shift was compared for Pr.", "limits": "There is no silicon channel, gate metal or fixed charge, and the layer was put at the interface by hand. The potentials have no explicit long-range electrostatics. PET-MAD's energies favour large dipoles more than r²SCAN's do, so it probably exaggerates differences between layers. The slab's free faces can set its gap. The melt's height is fixed by an assumed volume for each oxide, which the added thickness mostly repeats.", "note": "This is one small glass. Its step scatters from glass to glass by 0.6 to 1.2 V, depending on the layer, so only the mean of many is a prediction. A state's shares are as our DFT code divides it among the atoms, and another division would give other shares.", "caution": "Some of these results are doubtful; see the notes after them.", "zero_of_the_shifts": "The blank only adds HfO₂ to HfO₂, which should shift nothing, yet its vacuum step lies 0.26 ± 0.05 V from that of the stack with no layer, for an unknown cause. So the zero of these shifts is unsure by about that much, and those from the blank were mostly more negative than the measured ones.", "threshold_shift_of_all_cells_V": {"mean": -0.682, "standard_error": 0.071, "cells": 128, "mean_from_the_stack_with_no_layer": -0.417}, "r2SCAN": {"vacuum_step_hafnia_less_silica_eV": -0.663, "slab_gap_eV": 4.268, "highest_filled_state_shares": {"Si": 0.0, "O": 0.95, "Hf": 0.02, "Pr": 0.03}, "lowest_empty_state_shares": {"Si": 0.15, "O": 0.61, "Hf": 0.11, "Pr": 0.13}, "threshold_shift_V": -1.17, "largest_force_left_eV_per_angstrom": 0.088, "dopants": {"Pr": {"effective_coordination_number": 5.34, "oxygen_bond_angstrom": 2.395, "share_of_its_oxygens_on_Si": 0.52, "share_of_its_oxygens_on_Hf": 0.61}}, "Si_O_Si_bridges": 39, "oxygens_on_one_Si": 18, "O_O_bonds": 0}, "structure_from_the_learned_potentials": {"cell_angstrom": [10.5, 10.5, 30.0], "elements": "Si O O O O Si O Si O O O O O O O O Si O O O O Si Si O Si Si Si Si O O O O O O O O O Si O O O Si Si O O O Si O Si Si Si Si O O Si O O O O O O O Si Si O O Si Si O Si O O Hf O O O Hf O O Hf O Hf Hf Hf O O O Hf Hf Hf O O O O O O O O O O O Hf O Hf Hf O O O Hf Hf O Hf O Hf O O O O O Hf Hf O O O O O Hf O O O O Hf Hf O Hf O O O O O O O Hf Hf O Pr O O O Pr Pr O Pr Pr O O O Pr O O Pr O O Pr", "tags": "11111001100110100000000001110111011111111100100110011011011010110000000121211111112121121212121212212222112111111121222221222111221221112222122211111111111111111111", "positions_angstrom": [[10.216, 9.886, 11.159], [4.961, 10.171, 15.817], [1.234, 7.946, 14.618], [3.87, 6.846, 11.252], [4.078, 0.188, 10.571], [8.188, 0.898, 7.049], [1.486, 5.811, 5.4], [3.844, 0.7, 12.124], [9.591, 6.877, 13.535], [5.612, 6.841, 7.397], [10.018, 4.666, 8.659], [8.365, 3.173, 10.514], [9.085, 4.343, 14.167], [2.063, 1.444, 8.02], [9.523, 0.83, 11.621], [3.98, 1.221, 6.071], [5.26, 0.381, 6.642], [0.76, 6.857, 7.715], [5.217, 0.581, 8.243], [10.128, 4.132, 6.153], [8.543, 2.496, 7.376], [6.962, 6.324, 8.195], [1.515, 7.2, 6.309], [6.756, 0.891, 6.237], [4.861, 9.972, 9.351], [2.549, 5.943, 11.274], [9.792, 2.355, 10.846], [2.113, 6.289, 19.955], [9.312, 0.175, 6.075], [4.271, 2.288, 12.41], [7.939, 5.426, 11.909], [3.078, 4.401, 11.641], [3.102, 7.544, 6.523], [8.984, 9.092, 10.436], [4.845, 10.324, 13.035], [1.468, 6.553, 12.348], [6.289, 9.372, 10.004], [6.859, 2.056, 16.496], [1.052, 10.206, 10.285], [10.418, 1.82, 9.414], [6.842, 5.477, 9.594], [5.446, 9.6, 14.38], [1.259, 4.335, 6.114], [4.125, 8.691, 8.658], [1.667, 5.785, 9.923], [7.865, 5.227, 7.33], [2.407, 1.551, 6.39], [7.129, 6.207, 14.184], [8.478, 5.642, 13.496], [0.943, 5.465, 8.536], [9.067, 4.085, 7.408], [7.785, 9.157, 9.342], [1.448, 7.628, 19.336], [0.387, 9.993, 7.939], [0.56, 7.567, 13.223], [7.216, 3.498, 17.204], [1.448, 0.438, 5.694], [0.1, 8.998, 12.461], [5.87, 3.823, 11.143], [7.754, 7.709, 8.628], [0.26, 3.141, 11.799], [8.077, 10.421, 8.394], [7.333, 4.418, 10.768], [4.573, 3.857, 12.126], [0.643, 8.482, 5.757], [5.111, 9.277, 6.318], [0.287, 9.986, 6.316], [4.492, 8.036, 7.201], [2.027, 2.975, 5.656], [0.948, 0.635, 8.94], [1.867, 4.512, 7.617], [4.958, 4.852, 13.328], [8.421, 9.737, 23.061], [2.55, 0.669, 15.86], [4.54, 9.73, 24.548], [8.568, 2.865, 20.983], [10.103, 0.948, 20.38], [4.795, 8.073, 14.298], [0.148, 1.625, 14.838], [4.401, 4.106, 19.864], [3.752, 5.902, 16.473], [4.834, 8.234, 20.322], [0.586, 0.976, 24.158], [2.113, 9.655, 19.102], [7.306, 0.988, 22.778], [6.303, 4.844, 19.45], [0.803, 5.515, 16.544], [5.838, 0.983, 24.172], [7.81, 6.195, 18.946], [3.178, 6.221, 23.067], [0.752, 9.702, 20.672], [1.732, 9.723, 24.586], [4.129, 3.341, 18.029], [4.541, 6.225, 24.549], [9.034, 4.381, 18.919], [1.733, 6.221, 24.586], [0.827, 5.959, 20.882], [6.986, 6.237, 24.6], [1.736, 2.722, 24.585], [8.627, 1.3, 18.961], [4.591, 4.481, 22.584], [0.589, 7.974, 24.163], [4.587, 0.978, 22.586], [0.588, 4.474, 24.162], [4.084, 1.561, 16.695], [0.65, 2.648, 20.524], [4.544, 2.733, 24.541], [8.734, 6.286, 20.86], [0.73, 0.694, 16.615], [10.114, 7.996, 20.54], [6.435, 7.624, 19.295], [4.448, 0.982, 20.427], [0.678, 0.606, 18.658], [10.148, 4.269, 20.599], [9.834, 0.988, 22.574], [3.39, 2.719, 20.913], [9.838, 7.982, 22.579], [4.591, 7.973, 22.589], [9.791, 9.737, 24.532], [5.837, 4.483, 24.174], [8.424, 6.237, 23.067], [3.372, 9.719, 20.918], [7.309, 7.985, 22.782], [6.986, 2.735, 24.594], [6.983, 9.735, 24.591], [9.673, 9.865, 16.131], [7.452, 2.939, 19.253], [8.74, 9.659, 20.828], [2.06, 0.974, 22.77], [9.792, 6.232, 24.54], [3.529, 0.687, 18.615], [8.422, 2.738, 23.063], [3.177, 9.724, 23.069], [3.245, 3.276, 15.561], [2.381, 4.359, 17.022], [2.484, 4.994, 19.059], [9.835, 4.485, 22.578], [2.064, 7.972, 22.777], [7.308, 4.49, 22.783], [2.06, 4.473, 22.772], [1.476, 9.167, 17.218], [9.794, 2.733, 24.534], [5.839, 7.981, 24.176], [3.176, 2.725, 23.064], [6.216, 1.203, 17.721], [7.507, 9.768, 18.668], [9.172, 7.903, 18.758], [2.325, 0.69, 12.577], [1.007, 2.814, 17.126], [1.72, 2.623, 13.563], [9.54, 3.882, 16.377], [5.632, 2.365, 15.496], [5.549, 4.861, 15.599], [10.099, 7.591, 16.475], [3.541, 6.396, 20.778], [8.2, 1.639, 15.792], [3.824, 8.411, 18.646], [8.924, 0.23, 14.146], [5.771, 2.484, 20.186], [8.201, 6.142, 16.997], [5.758, 7.141, 12.442], [7.012, 9.454, 14.074], [5.852, 10.012, 20.262], [3.273, 8.182, 16.154]]}, "structure_after_r2SCAN": {"cell_angstrom": [10.5, 10.5, 30.0], "elements": "Si O O O O Si O Si O O O O O O O O Si O O O O Si Si O Si Si Si Si O O O O O O O O O Si O O O Si Si O O O Si O Si Si Si Si O O Si O O O O O O O Si Si O O Si Si O Si O O Hf O O O Hf O O Hf O Hf Hf Hf O O O Hf Hf Hf O O O O O O O O O O O Hf O Hf Hf O O O Hf Hf O Hf O Hf O O O O O Hf Hf O O O O O Hf O O O O Hf Hf O Hf O O O O O O O Hf Hf O Pr O O O Pr Pr O Pr Pr O O O Pr O O Pr O O Pr", "tags": "11111001100110100000000001110111011111111100100110011011011010110000000121211111112121121212121212212222112111111121222221222111221221112222122211111111111111111111", "positions_angstrom": [[10.2, 9.884, 11.156], [4.688, 10.097, 15.745], [1.067, 7.842, 14.613], [3.789, 6.804, 11.25], [4.032, 0.188, 10.526], [8.188, 0.898, 7.049], [1.486, 5.811, 5.4], [3.742, 0.67, 12.077], [9.425, 6.862, 13.479], [5.612, 6.841, 7.397], [10.018, 4.666, 8.659], [8.287, 3.154, 10.502], [8.95, 4.305, 14.077], [2.063, 1.444, 8.02], [9.476, 0.826, 11.595], [3.98, 1.221, 6.071], [5.26, 0.381, 6.642], [0.76, 6.857, 7.715], [5.217, 0.581, 8.243], [10.128, 4.132, 6.153], [8.543, 2.496, 7.376], [6.962, 6.324, 8.195], [1.515, 7.2, 6.309], [6.756, 0.891, 6.237], [4.861, 9.972, 9.351], [2.469, 5.918, 11.293], [9.74, 2.357, 10.815], [1.753, 6.283, 19.774], [9.312, 0.175, 6.075], [4.166, 2.25, 12.375], [7.767, 5.425, 11.882], [2.966, 4.363, 11.631], [3.102, 7.544, 6.523], [8.97, 9.085, 10.432], [4.732, 10.281, 12.981], [1.346, 6.524, 12.326], [6.286, 9.376, 10.004], [6.557, 2.032, 16.317], [1.028, 10.191, 10.274], [10.389, 1.804, 9.394], [6.781, 5.458, 9.562], [5.228, 9.508, 14.336], [1.259, 4.335, 6.114], [4.125, 8.691, 8.658], [1.632, 5.791, 9.918], [7.865, 5.227, 7.33], [2.407, 1.551, 6.39], [6.979, 6.143, 14.185], [8.321, 5.613, 13.466], [0.943, 5.465, 8.536], [9.067, 4.085, 7.408], [7.78, 9.158, 9.341], [1.081, 7.605, 19.12], [0.387, 9.993, 7.939], [0.418, 7.518, 13.198], [6.917, 3.481, 17.012], [1.448, 0.438, 5.694], [0.019, 8.979, 12.464], [5.755, 3.77, 11.068], [7.754, 7.709, 8.628], [0.202, 3.166, 11.74], [8.077, 10.421, 8.394], [7.222, 4.385, 10.737], [4.464, 3.814, 12.073], [0.643, 8.482, 5.757], [5.111, 9.277, 6.318], [0.287, 9.986, 6.316], [4.492, 8.036, 7.201], [2.027, 2.975, 5.656], [0.948, 0.635, 8.94], [1.867, 4.512, 7.617], [4.887, 4.814, 13.253], [8.051, 9.732, 22.88], [2.274, 0.716, 15.649], [4.17, 9.726, 24.366], [8.2, 2.883, 20.806], [9.768, 0.931, 20.201], [4.55, 8.001, 14.233], [-0.138, 1.601, 14.692], [4.058, 4.093, 19.714], [3.486, 5.891, 16.414], [4.494, 8.226, 20.156], [0.216, 0.971, 23.977], [1.775, 9.647, 18.937], [6.936, 0.984, 22.597], [5.953, 4.826, 19.236], [0.492, 5.486, 16.441], [5.467, 0.978, 23.99], [7.466, 6.184, 18.771], [2.808, 6.217, 22.886], [0.406, 9.678, 20.507], [1.361, 9.719, 24.404], [3.806, 3.312, 17.88], [4.17, 6.22, 24.368], [8.695, 4.363, 18.746], [1.362, 6.216, 24.405], [0.472, 5.966, 20.718], [6.615, 6.232, 24.418], [1.365, 2.717, 24.404], [8.303, 1.294, 18.796], [4.22, 4.476, 22.403], [0.218, 7.969, 23.981], [4.216, 0.974, 22.405], [0.217, 4.469, 23.98], [3.783, 1.553, 16.565], [0.289, 2.637, 20.378], [4.173, 2.728, 24.36], [8.377, 6.281, 20.675], [0.453, 0.661, 16.433], [9.761, 7.986, 20.363], [6.083, 7.607, 19.119], [4.104, 0.974, 20.263], [0.346, 0.593, 18.489], [9.8, 4.26, 20.429], [9.463, 0.983, 22.393], [3.034, 2.703, 20.732], [9.467, 7.977, 22.398], [4.22, 7.968, 22.408], [9.42, 9.732, 24.351], [5.467, 4.479, 23.992], [8.053, 6.232, 22.886], [3.018, 9.714, 20.742], [6.938, 7.98, 22.6], [6.616, 2.73, 24.412], [6.613, 9.73, 24.41], [9.406, 9.821, 15.918], [7.102, 2.916, 19.08], [8.386, 9.653, 20.647], [1.689, 0.969, 22.589], [9.421, 6.227, 24.359], [3.2, 0.666, 18.445], [8.051, 2.733, 22.882], [2.806, 9.72, 22.887], [2.98, 3.333, 15.395], [2.081, 4.36, 16.872], [2.137, 4.972, 18.912], [9.465, 4.48, 22.397], [1.694, 7.967, 22.596], [6.938, 4.486, 22.602], [1.69, 4.468, 22.591], [1.196, 9.188, 17.043], [9.424, 2.728, 24.353], [5.469, 7.976, 23.995], [2.806, 2.72, 22.882], [5.934, 1.198, 17.568], [7.169, 9.748, 18.546], [8.82, 7.923, 18.577], [2.22, 0.617, 12.491], [0.741, 2.776, 16.954], [1.574, 2.509, 13.536], [9.254, 3.835, 16.284], [5.312, 2.349, 15.348], [5.298, 4.83, 15.537], [9.832, 7.56, 16.381], [3.172, 6.415, 20.607], [7.885, 1.618, 15.592], [3.484, 8.391, 18.491], [8.649, 0.203, 13.991], [5.427, 2.48, 20.035], [7.918, 6.102, 16.846], [5.67, 7.095, 12.455], [6.795, 9.296, 14.052], [5.498, 10.001, 20.096], [3.026, 8.134, 16.063]]}, "notes_on_the_results": {"known_limit": "Where our DFT code holds a lanthanide's 4f shell in the core, it uses pslibrary's PAW files with an added f projector. That projector was set by agreement with VASP, so a repeat in VASP isn't wholly independent. "}, "run_times": ["melt and quench of 2 cells with the learned potential PET-MAD, 64 runs (164 atoms): 1,977 to 4,476 s each on 4 vCPUs (AMD EPYC, Intel Xeon).", "r²SCAN relaxation in our DFT code, 128 runs (164 atoms): 141 to 1,120 s each on 16 vCPUs (AMD EPYC, Intel Xeon).", "HSE06 single point in our DFT code, 4 runs (164 atoms): 504 to 854 s each on 16 vCPUs (AMD EPYC, Intel Xeon)."]}